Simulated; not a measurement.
{"formula": "Cu2MoS4", "space_group": "P-42m", "property": "point defect", "of": {"defect": "Mg on Cu's site"}, "method": {"name": "HSE06 supercell at one k-point, with the atoms held where r²SCAN+rVV10 left them after a search in PBEsol, and corrected for its size", "program": "VASP 6.6.1, with our DFT code for the band gap and the permittivities, and pydefect 0.10.1 for the correction"}, "notes": ["Charges from +1 to −1 were calculated, in a supercell of 56 atoms whose images lie 10.7 Å apart. There, at one mean-value k-point, away from Γ, VASP relaxed eleven defect structures with PBEsol, and then, with r²SCAN+rVV10, the best at each charge that the defect held. A relaxation stops, often at its first step in the second functional, once it is predicted to gain under 4 meV more in the first or 8 meV in the second, and that gain is counted. One that runs out of steps may have up to 50 meV left. The size correction (after Kumagai and Oba) uses a static permittivity of 5.0 to 7.7 by axis.", "Only the nearest neighbours are listed, so longer bonds may be left out.", "The remaining notes are on the crystal's structure and ground state.", "r²SCAN+rVV10 puts Cu's and Ag's filled d levels too high, so such a compound's gap is typically 0.6 to 1.1 eV too narrow, and can close."], "structure": {"cell": {"a": 5.36, "c": 5.166}, "sites": [["Cu", "2e", 0.5, 0, 0], ["Mo", "1a", 0, 0, 0], ["S", "4n", 0.2404, 0.2404, 0.2494]], "relaxed_in": "r²SCAN+rVV10", "starting_structure": "a calculated one from the Alexandria database"}, "values": {"host_band_gap_eV": 1.83, "stable_charges": [1, 0], "further_charges_may_be_stable": true, "transition_levels": [{"charges": "+1/0", "above_valence_band_eV": 1.04, "below_conduction_band_eV": 0.79}]}, "ground_state": {"method": "r²SCAN+rVV10", "program": "our DFT code", "energy_above_hull_meV_per_atom": 75, "magnetic_order": "none"}, "notes_on_the_results": {"notes": ["VASP then ran HSE06 on three of the defect's structures and on the perfect cell, with the atoms held. Those are the states that were stable in r²SCAN or might become so, and the hybrid hasn't tested any other charge. The valence-band top is the perfect cell's highest level, moved by r²SCAN's step from its k-point to the true top, and the gap of 1.8 eV is HSE06's by our DFT code.", "As the Fermi level rises through the gap, the defect's charge goes from +1 to 0. (+1/0) lies 1.04 eV above the valence-band top and 0.79 eV below the conduction-band bottom. No negative state was found to be stable in the gap (but no starting structure put a second electron into the first one's distortion).", "Counting from the valence-band top, the study from r²SCAN+rVV10's energies, in the same gap, has (+1/0) at 0.89 eV. That study's energy at a charge of 0 isn't plain r²SCAN's, whose self-interaction tends to spread a carrier. The trapped electron's energy is taken from its orbital, as calculated in the same structure without that carrier.", "At a charge of +1, it has 4 S at 2.45 Å and 2 Mo at 2.81 Å, where Cu had 4 S at 2.29 Å and 2 Mo at 2.68 Å. At a charge of 0, with one unpaired electron and 77% of the atoms' spin on one Mo, it has 4 S at 2.38 to 2.44 Å and 2 Mo at 2.76 to 2.85 Å, where Cu had 4 S at 2.29 Å and 2 Mo at 2.68 Å.", "With self-interaction taken out, the study in r²SCAN traps an electron 0.94 eV from the conduction-band bottom, at a charge of 0. Methods can differ by half an eV or more on such a carrier, even on one structure.", "The remaining notes are on the crystal's structure and ground state.", "Another structure of this formula, one built by analogy with a form of Cu₂WS₄, in space group I-42m, lies 7 meV per atom below the crystal."], "on_the_method": {"known_error": "Twenty donors' levels were 0.13 eV from measured ones on average, but the eight deeper than 0.1 eV were 0.3 off and the worst 1.2."}}, "run_times": {"this_property": ["Our DFT code, r²SCAN single point, 2 runs (7 atoms): 6 s (54 k-points) and 12 s (250 k-points) on 4 vCPUs (AMD EPYC).", "Our DFT code, r²SCAN single point with band energies, 2 runs (7 atoms, 54 k-points): 8 s (bands at 62 k-points) and 10 s (bands at 24 k-points) on 4 vCPUs (AMD EPYC).", "Our DFT code, HSE06 single point with band energies (7 atoms, 108 k-points, bands at 7 k-points): 61 s on 16 vCPUs (AMD EPYC).", "Our DFT code, r²SCAN single point with band energies (7 atoms, 128 k-points, bands at 4 k-points): 7 s on 4 vCPUs (Intel Xeon).", "Our DFT code, r²SCAN DFPT Γ-point phonons, permittivity and Born charges with their ground state (7 atoms, 96 k-points, further k-points of its own for the field's response): 15 s on 16 vCPUs (AMD EPYC).", "pydefect, finite-size charge corrections, 19 runs: 2 to 4 s each on 4 vCPUs (AMD EPYC), summing to 43 s.", "Its runs, timed or not, include those on the perfect crystal, and the semilocal search for the defect's structures."]}}